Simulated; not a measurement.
{"material": "amorphous SiO₂/largely crystalline HfO₂ with an oxide layer of 75% Ag and 25% Ti", "family": "dipole layers between amorphous silica and largely crystalline hafnia", "design": {"dopant": "Ag", "codopant": "Ti", "share": 25}, "added_cations_1e14_per_cm2": {"Ag": 5.44, "Ti": 1.81}, "method": "Learned potentials made this structure. NEP89 quenched the two films, and PET-MAD relaxed them, and then, with every mass set to 25 u, melted the middle of the stack at 5000 K, held it at 3200 K for 4.5 ps, cooled it to 1400 K in 9 ps and then to 100 K, and relaxed it. r²SCAN at 500 eV (PAW, Γ point, dipole correction) then relaxed it for up to 12 steps, towards 0.12 eV/Å. Atoms tagged 0 stayed where the potentials put them, and those tagged 2 moved as one body. The undoped stacks' and crystalline oxides' values were calculated beforehand in the DFT code, with the same PAW files. A threshold shift is the vacuum step of a blank, which is the same stack with a layer of HfO₂, less this stack's.", "check_against_measurements": "This method missed its check: for six elements, differences between mean shifts were 0.32 V off, where 0.25 was allowed and predicting no change gives 0.44. That supports a large change's direction, and not its size. The other quantities are unchecked. No measured shift was compared for Ag. Measured with Ti alone, in other stacks: about +0.25 V for 1 nm of its oxide (Maeng et al., Applied Physics Letters 96, 082905, 2010).", "limits": "There is no silicon channel, gate metal or fixed charge, and the layer was put at the interface by hand. The potentials have no explicit long-range electrostatics. PET-MAD's energies favour large dipoles more than r²SCAN's do, so it probably exaggerates differences between layers. The slab's free faces can set its gap. The melt's height is fixed by an assumed volume for each oxide, which the added thickness mostly repeats.", "note": "This is one small glass. Its step scatters from glass to glass by 0.6 to 1.2 V, depending on the layer, so only the mean of many is a prediction. A state's shares are as the DFT code divides it among the atoms, and another division would give other shares.", "zero_of_the_shifts": "The blank only adds HfO₂ to HfO₂, which should shift nothing, yet its vacuum step lies 0.26 ± 0.05 V from that of the stack with no layer, for an unknown cause. So the zero of these shifts is unsure by about that much, and those from the blank were mostly more negative than the measured ones.", "threshold_shift_of_all_cells_V": {"mean": -0.882, "standard_error": 0.079, "cells": 122, "mean_from_the_stack_with_no_layer": -0.603}, "r2SCAN": {"vacuum_step_hafnia_less_silica_eV": -0.208, "slab_gap_eV": 2.272, "highest_filled_state_shares": {"O": 0.42, "Si": 0.0, "Hf": 0.03, "Ti": 0.01, "Ag": 0.54}, "lowest_empty_state_shares": {"O": 0.36, "Si": 0.03, "Hf": 0.02, "Ti": 0.11, "Ag": 0.48}, "threshold_shift_V": -1.437, "largest_force_left_eV_per_angstrom": 1.333, "dopants": {"Ag": {"effective_coordination_number": 3.4, "oxygen_bond_angstrom": 2.338, "share_of_its_oxygens_on_Si": 0.48, "share_of_its_oxygens_on_Hf": 0.71}, "Ti": {"effective_coordination_number": 5.43, "oxygen_bond_angstrom": 1.95, "share_of_its_oxygens_on_Si": 0.09, "share_of_its_oxygens_on_Hf": 0.91}}, "Si_O_Si_bridges": 44, "oxygens_on_one_Si": 8, "O_O_bonds": 0}, "structure_from_the_learned_potentials": {"cell_angstrom": [10.5, 10.5, 29.0], "elements": "O O O O O O Si Si Si O O O Si O Si Si Si Si O O O O O Si O O O Si O O Si O O O Si O O O Si O O Si O O O O O Si Si O Si O O O O O Si O O Si O Si O Si Si Si O O Si O O O O Hf Hf O Hf Hf O O Hf O O O Hf O O O O O O O Hf O Hf O O O O O Hf Hf O O O Hf Hf Hf O Hf O Hf O O O Hf O Hf O O O O O Hf O O O O O Hf O O Hf O Hf O O O Hf O O Hf Hf O O Ti O O O Ag Ag O Ag Ti Ag Ag Ag O O", "tags": "110011000000110100011000011101011011011011000001000010111000010101010111122221121222212121222121212221222112111121121212212111122212111111112212111111111111111", "positions_angstrom": [[10.31, 5.641, 12.849], [2.932, 4.536, 10.16], [2.245, 6.961, 6.206], [9.739, 0.756, 5.42], [0.903, 0.544, 12.133], [7.316, 9.977, 10.12], [4.377, 3.445, 6.988], [8.325, 4.834, 6.768], [2.793, 5.748, 7.135], [3.972, 4.904, 6.356], [1.731, 2.239, 9.058], [9.006, 8.667, 5.748], [4.873, 10.249, 12.253], [6.544, 10.111, 12.602], [6.05, 4.673, 8.996], [7.829, 10.452, 11.584], [5.438, 9.182, 6.824], [8.047, 7.608, 6.545], [8.058, 1.578, 7.191], [4.136, 8.836, 12.39], [3.115, 6.9, 11.086], [2.16, 9.079, 7.957], [0.265, 2.458, 6.996], [9.608, 6.411, 8.779], [4.755, 3.789, 8.548], [6.994, 3.717, 9.928], [3.231, 6.918, 13.782], [0.387, 9.607, 11.718], [3.973, 8.956, 6.149], [8.667, 4.005, 11.863], [6.451, 1.424, 7.068], [7.919, 1.601, 11.445], [2.512, 5.647, 15.828], [10.213, 9.863, 7.627], [9.898, 4.964, 11.455], [0.437, 3.954, 10.656], [1.187, 9.284, 5.549], [5.346, 5.837, 9.897], [6.184, 4.158, 13.935], [9.506, 5.06, 7.881], [9.444, 6.075, 10.344], [3.902, 5.981, 15.003], [5.422, 9.258, 8.467], [1.712, 4.614, 7.606], [3.032, 2.526, 6.874], [6.487, 8.022, 6.418], [5.645, 2.652, 6.356], [3.691, 5.943, 9.925], [9.346, 2.083, 6.33], [3.34, 6.514, 8.447], [2.411, 8.58, 6.421], [6.914, 4.845, 7.615], [4.124, 0.731, 13.26], [8.411, 7.38, 8.153], [0.486, 9.485, 10.087], [9.211, 9.68, 12.0], [1.942, 3.308, 10.459], [0.404, 7.352, 8.55], [8.251, 6.157, 5.831], [1.647, 2.975, 7.629], [6.047, 0.08, 6.265], [2.922, 7.771, 12.435], [5.942, 1.275, 8.601], [7.367, 3.191, 11.41], [10.173, 9.781, 6.006], [5.874, 10.419, 9.471], [8.738, 3.546, 5.846], [4.86, 0.199, 10.699], [0.667, 8.96, 8.571], [6.146, 3.514, 12.399], [1.4, 8.465, 12.391], [6.703, 2.934, 14.83], [9.082, 7.013, 19.526], [2.045, 4.462, 22.048], [9.042, 4.456, 22.054], [0.293, 0.321, 21.756], [0.298, 7.046, 23.149], [5.399, 5.593, 18.077], [9.214, 1.307, 16.548], [7.296, 5.571, 21.769], [2.24, 1.42, 13.456], [7.296, 0.322, 21.763], [5.548, 5.902, 23.58], [0.278, 3.042, 21.565], [3.794, 1.793, 23.149], [10.351, 1.279, 19.003], [2.043, 0.653, 23.566], [3.343, 6.554, 18.428], [5.542, 3.09, 23.534], [2.042, 9.052, 19.829], [2.053, 8.346, 23.512], [3.812, 8.295, 21.561], [0.29, 1.794, 23.148], [2.401, 2.628, 11.808], [3.803, 7.048, 23.148], [7.497, 1.36, 18.488], [9.049, 8.343, 23.526], [10.12, 3.312, 14.405], [2.049, 5.906, 23.572], [2.037, 3.092, 23.515], [5.549, 9.708, 22.044], [0.207, 8.256, 19.346], [9.045, 0.648, 23.574], [3.798, 0.322, 21.754], [5.553, 8.344, 23.524], [9.192, 5.708, 17.843], [7.343, 8.031, 19.424], [5.548, 4.457, 22.057], [0.926, 3.621, 17.472], [5.697, 0.196, 18.246], [2.058, 4.047, 19.89], [7.406, 2.562, 16.747], [5.54, 0.647, 23.572], [2.261, 2.822, 14.851], [5.851, 1.108, 16.443], [7.292, 1.794, 23.156], [5.633, 9.53, 19.975], [9.044, 9.707, 22.047], [4.403, 9.243, 17.708], [9.051, 5.9, 23.578], [3.802, 3.043, 21.568], [1.061, 0.615, 14.924], [3.8, 5.57, 21.764], [0.372, 2.322, 15.871], [7.311, 6.457, 17.842], [8.804, 4.109, 16.519], [10.212, 9.277, 17.72], [9.036, 3.091, 23.532], [7.29, 3.041, 21.571], [2.047, 9.712, 22.041], [3.677, 4.186, 17.725], [0.295, 5.568, 21.763], [3.909, 8.303, 19.357], [4.308, 1.412, 18.958], [0.282, 3.131, 19.405], [9.271, 4.317, 19.461], [7.395, 9.357, 17.882], [5.569, 7.054, 19.536], [3.92, 3.203, 19.487], [5.364, 4.443, 19.895], [0.292, 8.293, 21.563], [7.301, 7.048, 23.156], [9.16, 5.087, 14.655], [7.302, 8.292, 21.566], [0.691, 6.427, 18.257], [2.17, 5.358, 17.622], [9.032, 9.552, 19.926], [7.277, 5.353, 14.054], [9.64, 6.47, 15.926], [6.359, 8.253, 16.214], [6.452, 0.195, 14.709], [4.966, 6.505, 16.082], [1.712, 4.672, 13.653], [9.046, 0.232, 18.263], [0.277, 9.162, 15.624], [4.128, 2.513, 16.024], [10.082, 1.564, 10.126], [6.256, 3.903, 17.494], [4.651, 4.721, 14.223]]}, "structure_after_r2SCAN": {"cell_angstrom": [10.5, 10.5, 29.0], "elements": "O O O O O O Si Si Si O O O Si O Si Si Si Si O O O O O Si O O O Si O O Si O O O Si O O O Si O O Si O O O O O Si Si O Si O O O O O Si O O Si O Si O Si Si Si O O Si O O O O Hf Hf O Hf Hf O O Hf O O O Hf O O O O O O O Hf O Hf O O O O O Hf Hf O O O Hf Hf Hf O Hf O Hf O O O Hf O Hf O O O O O Hf O O O O O Hf O O Hf O Hf O O O Hf O O Hf Hf O O Ti O O O Ag Ag O Ag Ti Ag Ag Ag O O", "tags": "110011000000110100011000011101011011011011000001000010111000010101010111122221121222212121222121212221222112111121121212212111122212111111112212111111111111111", "positions_angstrom": [[10.268, 5.63, 12.788], [2.98, 4.538, 10.218], [2.245, 6.961, 6.206], [9.739, 0.756, 5.42], [1.18, 0.312, 12.288], [7.376, 9.976, 10.048], [4.377, 3.445, 6.988], [8.325, 4.834, 6.768], [2.793, 5.748, 7.135], [3.972, 4.904, 6.356], [1.731, 2.239, 9.058], [9.006, 8.667, 5.748], [5.007, 10.237, 12.308], [6.65, 9.932, 12.568], [6.05, 4.673, 8.996], [7.868, 10.399, 11.519], [5.438, 9.182, 6.824], [8.047, 7.608, 6.545], [8.058, 1.578, 7.191], [4.085, 8.951, 12.474], [3.212, 7.046, 10.957], [2.16, 9.079, 7.957], [0.265, 2.458, 6.996], [9.608, 6.411, 8.779], [4.755, 3.789, 8.548], [6.995, 3.67, 9.857], [3.387, 6.85, 13.558], [0.494, 9.52, 11.677], [3.973, 8.956, 6.149], [8.718, 3.91, 11.711], [6.451, 1.424, 7.068], [7.754, 1.563, 11.54], [2.636, 5.777, 15.628], [10.213, 9.863, 7.627], [9.901, 4.995, 11.377], [0.528, 4.081, 10.627], [1.187, 9.284, 5.549], [5.366, 5.833, 9.89], [6.348, 4.472, 13.714], [9.506, 5.06, 7.881], [9.381, 6.102, 10.326], [4.042, 6.069, 14.841], [5.422, 9.258, 8.467], [1.712, 4.614, 7.606], [3.032, 2.526, 6.874], [6.487, 8.022, 6.418], [5.645, 2.652, 6.356], [3.716, 5.939, 9.912], [9.346, 2.083, 6.33], [3.34, 6.514, 8.447], [2.411, 8.58, 6.421], [6.914, 4.845, 7.615], [4.381, 0.817, 13.292], [8.411, 7.38, 8.153], [0.575, 9.48, 10.078], [9.312, 9.734, 11.936], [1.958, 3.289, 10.4], [0.404, 7.352, 8.55], [8.251, 6.157, 5.831], [1.647, 2.975, 7.629], [6.047, 0.08, 6.265], [2.98, 7.808, 12.348], [5.942, 1.275, 8.601], [7.332, 3.163, 11.337], [10.173, 9.781, 6.006], [5.91, 10.415, 9.46], [8.738, 3.546, 5.846], [4.961, 0.152, 10.739], [0.667, 8.96, 8.571], [6.155, 3.623, 12.315], [1.41, 8.301, 12.323], [7.359, 3.506, 14.562], [9.321, 7.239, 19.179], [2.311, 4.631, 21.645], [9.308, 4.625, 21.651], [0.559, 0.49, 21.354], [0.564, 7.214, 22.747], [5.584, 5.777, 17.776], [9.11, 1.148, 15.924], [7.562, 5.74, 21.367], [2.482, 1.418, 13.474], [7.562, 0.491, 21.36], [5.813, 6.071, 23.178], [0.543, 3.211, 21.163], [4.06, 1.962, 22.746], [10.696, 1.591, 17.992], [2.309, 0.822, 23.164], [3.552, 6.715, 18.186], [5.808, 3.259, 23.131], [2.292, 9.264, 19.427], [2.319, 8.514, 23.11], [4.078, 8.464, 21.158], [0.555, 1.963, 22.746], [2.396, 2.542, 11.746], [4.069, 7.216, 22.746], [7.723, 1.462, 18.158], [9.314, 8.512, 23.124], [10.22, 3.26, 14.181], [2.315, 6.075, 23.17], [2.302, 3.261, 23.113], [5.814, 9.876, 21.642], [0.458, 8.492, 18.938], [9.31, 0.816, 23.171], [4.063, 0.491, 21.352], [5.819, 8.513, 23.121], [9.43, 5.847, 17.581], [7.568, 8.207, 19.052], [5.814, 4.626, 21.654], [1.085, 3.906, 17.202], [5.893, 0.331, 17.758], [2.281, 4.205, 19.479], [7.572, 2.734, 16.548], [5.805, 0.816, 23.169], [2.328, 2.893, 14.772], [6.116, 1.324, 15.989], [7.558, 1.962, 22.753], [5.91, 9.736, 19.543], [9.31, 9.876, 21.644], [4.669, 9.346, 17.271], [9.317, 6.069, 23.175], [4.068, 3.212, 21.165], [1.241, 0.634, 14.906], [4.066, 5.738, 21.362], [0.453, 2.256, 15.737], [7.539, 6.59, 17.546], [9.136, 4.071, 16.458], [10.497, 9.462, 17.245], [9.301, 3.26, 23.129], [7.556, 3.209, 21.168], [2.312, 9.88, 21.638], [3.897, 4.362, 17.388], [0.56, 5.737, 21.361], [4.138, 8.481, 18.97], [4.535, 1.576, 18.457], [0.485, 3.222, 19.049], [9.537, 4.453, 19.19], [7.658, 9.474, 17.413], [5.805, 7.244, 19.222], [4.156, 3.333, 19.113], [5.604, 4.572, 19.5], [0.558, 8.462, 21.161], [7.566, 7.216, 22.753], [9.052, 4.954, 14.483], [7.568, 8.461, 21.163], [0.891, 6.684, 17.909], [2.321, 5.449, 17.407], [9.314, 9.796, 19.49], [7.311, 5.743, 13.653], [9.655, 6.442, 15.628], [6.706, 8.252, 15.741], [7.618, 0.338, 14.538], [5.111, 6.692, 15.838], [1.676, 4.787, 13.664], [9.199, 0.242, 17.702], [0.156, 8.559, 15.162], [4.257, 2.494, 15.766], [10.232, 2.108, 12.322], [6.406, 4.122, 17.055], [4.791, 4.748, 14.199]]}, "run_times": ["melt and quench of 2 cells with the learned potential PET-MAD, 64 runs (159 atoms): 2,038 to 5,096 s each on 4 vCPUs (AMD EPYC, Intel Xeon).", "r²SCAN relaxation, 122 runs (159 atoms): 91 to 1,051 s each on 16 vCPUs (AMD EPYC, Intel Xeon).", "HSE06 single point, 4 runs (159 atoms): 439 to 852 s each on 16 vCPUs (AMD EPYC, Intel Xeon)."]}